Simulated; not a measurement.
{"material": "amorphous Hf₀.₈Si₀.₂O₂ on SiGe", "family": "amorphous insulators on silicon, germanium and other cubic channels", "design": {"channel": "SiGe", "host": "Hf", "guest": "Si", "share": 0.2, "nitrogen": 0}, "what": "one periodic stack of amorphous Hf₀.₈Si₀.₂O₂ and SiGe(001), with two interfaces", "formula": "Hf32Ge44O96Si52", "method": "A stack is periodic, with two abrupt interfaces on SiGe(001), and has no native oxide, interlayer, hydrogen or fixed charge. The insulator has just enough extra anions to take the electrons of the faces' cut bonds. The channel is an unstrained, ordered cell of eight atoms, and not a random alloy. The insulator was melted and quenched between the faces by the learned potential PET-MAD, with every mass set to 25 u, under restraints that keep the channel whole, its back bonds free of anions, the anions apart and the film unpolarised. Then r²SCAN relaxed it for up to about eight steps at one k-point, with the channel's inner planes held, and lined up the two sides by the potentials at their atoms. The insulator's edges are medians over 6 cells of the glass alone, which PET-MAD quenched and r²SCAN relaxed. They are from PBE0 with 1/ε∞ of exact exchange, in one snapshot of PET-MAD's zero-point and 300 K vibrations. The channel's edges are HSE06's at r²SCAN's lattice, with the valence edge raised as spin–orbit coupling raises r²SCAN's. The code is our DFT code, but for the channel's lattice and spin–orbit shift and the glass's ε∞, which are VASP's.", "check_against_measurements": {"summary": "This method failed its check, against internal photoemission from one group on 12 channels and photoemission from seven groups on silicon. Between channels, a change in the insulator's conduction edge over the channel's valence edge was 0.68 eV off (root mean square), where 0.5 was allowed and predicting no change gives 0.70. A change of insulator was 0.69 eV off for electrons, against 0.64, and 0.87 for holes, against 0.92. Without silica, both were about twice as far off as predicting no change. Against internal photoemission, the conduction edges of insulators other than silica lay 0.5 eV too low on silicon, on average, and 0.5 eV too high on germanium. Barriers for holes were 0.7 eV too high on average, and Al₂O₃'s and HfO₂'s on silicon 0.9 to 2.3 eV too high. Nine of the alloy channels weren't compared, SiGe among them. The channel's gap, which the barrier for electrons subtracts, is unchecked, as are the density, the permittivity and the bonds.", "properties": {}}, "caveats": ["The potential feels no long-range field, and it sets where the ions near the interface end up, and so the interface's dipole. Melting eight pairs again in r²SCAN moved their mean barriers by up to 0.7 eV, and the standard errors leave that out.", "A stack has a gap if r²SCAN gives it over 0.3 eV at its one k-point. The others are averaged in, and the mean is unsound if they are the majority.", "By our own rule, a cell is partly crystallised if its cations' strongest Bragg peak is over half a perfect crystal's. Glassy ones have 0.15 to 0.4 of it, and some lie between.", "The hybrid's gaps of these glasses can miss those of real films by about 2 eV either way. Silica's is 9.9 eV against a measured 8.9 (Afanas'ev and Stesmans, 2000)."], "this_stack": {"electron_barrier_ev": 1.734, "hole_barrier_ev": 3.983, "r2scan_gap_at_one_k_point_ev": 1.046}, "mean_of_all_stacks": {"electron_barrier_ev": 2.363, "hole_barrier_ev": 3.356, "percent_with_a_gap": 100.0}, "partly_crystallised": false, "strongest_bragg_peak_of_the_cations": 0.275, "mean_atom_of_the_channel_faces": {"bonds_to_insulator_anions": 2.0, "bonds_to_insulator_cations": 0.0, "bonds_along_the_face": 0.0, "share_with_under_four_bonds": 0.0}, "largest_force_left_ev_angstrom": 0.115, "quench_ps": 13.8, "structure_from_learned_potential": {"lattice_angstrom": [[11.106, 0.0, 0.0], [0.0, 11.106, 0.0], [0.0, 0.0, 31.644]], "sites_fractional": [["Si", 0.9965, 0.9536, 0.4484], ["Ge", 0.2681, 0.2721, 0.4344], ["Si", 0.9772, 0.4603, 0.4431], ["Ge", 0.2734, 0.7554, 0.4425], ["Si", 0.4771, 0.9666, 0.4394], ["Ge", 0.759, 0.2634, 0.4382], ["Si", 0.496, 0.4594, 0.4369], ["Ge", 0.7641, 0.768, 0.4443], ["Si", 0.1156, 0.3743, 0.3937], ["Ge", 0.379, 0.1159, 0.3958], ["Si", 0.124, 0.8619, 0.3976], ["Ge", 0.3907, 0.6165, 0.398], ["Si", 0.6242, 0.3644, 0.3896], ["Ge", 0.891, 0.1119, 0.403], ["Si", 0.6217, 0.8706, 0.3962], ["Ge", 0.8806, 0.6181, 0.4009], ["Si", 0.9998, 0.242, 0.3525], ["Ge", 0.2419, 0.997, 0.3528], ["Si", 0.0004, 0.7427, 0.3531], ["Ge", 0.2469, 0.504, 0.3528], ["Si", 0.4987, 0.2406, 0.3498], ["Ge", 0.7497, 0.0025, 0.3545], ["Si", 0.5042, 0.746, 0.3518], ["Ge", 0.7487, 0.5039, 0.3521], ["Si", 0.1223, 0.125, 0.3071], ["Ge", 0.3778, 0.375, 0.3071], ["Si", 0.1223, 0.625, 0.3071], ["Ge", 0.3778, 0.875, 0.3071], ["Si", 0.6223, 0.125, 0.3071], ["Ge", 0.8778, 0.375, 0.3071], ["Si", 0.6223, 0.625, 0.3071], ["Ge", 0.8778, 0.875, 0.3071], ["Si", 0.0027, 0.0, 0.2632], ["Ge", 0.2472, 0.25, 0.2632], ["Si", 0.0027, 0.5, 0.2632], ["Ge", 0.2472, 0.75, 0.2632], ["Si", 0.5027, 0.0, 0.2632], ["Ge", 0.7472, 0.25, 0.2632], ["Si", 0.5027, 0.5, 0.2632], ["Ge", 0.7472, 0.75, 0.2632], ["Si", 0.1223, 0.375, 0.2194], ["Ge", 0.3778, 0.125, 0.2194], ["Si", 0.1223, 0.875, 0.2194], ["Ge", 0.3778, 0.625, 0.2194], ["Si", 0.6223, 0.375, 0.2194], ["Ge", 0.8778, 0.125, 0.2194], ["Si", 0.6223, 0.875, 0.2194], ["Ge", 0.8778, 0.625, 0.2194], ["Si", 0.0027, 0.25, 0.1755], ["Ge", 0.2472, 0.0, 0.1755], ["Si", 0.0027, 0.75, 0.1755], ["Ge", 0.2472, 0.5, 0.1755], ["Si", 0.5027, 0.25, 0.1755], ["Ge", 0.7472, 0.0, 0.1755], ["Si", 0.5027, 0.75, 0.1755], ["Ge", 0.7472, 0.5, 0.1755], ["Si", 0.1223, 0.125, 0.1316], ["Ge", 0.3778, 0.375, 0.1316], ["Si", 0.1223, 0.625, 0.1316], ["Ge", 0.3778, 0.875, 0.1316], ["Si", 0.6223, 0.125, 0.1316], ["Ge", 0.8778, 0.375, 0.1316], ["Si", 0.6223, 0.625, 0.1316], ["Ge", 0.8778, 0.875, 0.1316], ["Si", 0.9939, 0.0062, 0.0885], ["Ge", 0.2518, 0.249, 0.0878], ["Si", 0.9981, 0.5029, 0.0873], ["Ge", 0.2497, 0.7472, 0.0871], ["Si", 0.5003, 0.0025, 0.088], ["Ge", 0.7481, 0.2532, 0.0862], ["Si", 0.4987, 0.5027, 0.0868], ["Ge", 0.7515, 0.7491, 0.0874], ["Si", 0.122, 0.375, 0.0471], ["Ge", 0.384, 0.1291, 0.0419], ["Si", 0.111, 0.8731, 0.0496], ["Ge", 0.3813, 0.6272, 0.0395], ["Si", 0.6186, 0.3796, 0.0436], ["Ge", 0.8833, 0.1357, 0.0404], ["Si", 0.6241, 0.8781, 0.0466], ["Ge", 0.8857, 0.6355, 0.0405], ["Si", 0.0388, 0.2357, 0.9989], ["Ge", 0.2237, 0.0101, 0.0093], ["Si", 0.0322, 0.7436, 0.9969], ["Ge", 0.2242, 0.5124, 0.9999], ["Si", 0.5266, 0.2367, 0.9979], ["Ge", 0.7301, 0.0221, 0.002], ["Si", 0.5229, 0.7487, 0.0002], ["Ge", 0.7291, 0.5277, 0.0015], ["O", 0.3846, 0.2228, 0.6825], ["O", 0.3251, 0.9067, 0.6122], ["O", 0.1284, 0.6383, 0.9885], ["O", 0.4004, 0.0446, 0.928], ["Hf", 0.92, 0.3037, 0.6578], ["Hf", 0.7304, 0.7374, 0.837], ["Hf", 0.444, 0.802, 0.8444], ["Hf", 0.23, 0.313, 0.6582], ["O", 0.0791, 0.1958, 0.6683], ["O", 0.0819, 0.9772, 0.4893], ["O", 0.214, 0.2309, 0.4839], ["Hf", 0.5743, 0.564, 0.7609], ["O", 0.7426, 0.1879, 0.7955], ["O", 0.7023, 0.7275, 0.4938], ["O", 0.7753, 0.7148, 0.9086], ["O", 0.0524, 0.5024, 0.4837], ["Hf", 0.3877, 0.6125, 0.6877], ["Hf", 0.203, 0.7791, 0.61], ["O", 0.551, 0.0281, 0.4775], ["O", 0.0962, 0.7577, 0.7751], ["O", 0.9861, 0.809, 0.9547], ["O", 0.8638, 0.1376, 0.708], ["O", 0.8132, 0.9256, 0.6249], ["O", 0.856, 0.2108, 0.6116], ["O", 0.0675, 0.8991, 0.8402], ["Si", 0.5888, 0.1362, 0.5096], ["O", 0.1266, 0.1236, 0.9877], ["O", 0.3758, 0.3055, 0.8818], ["O", 0.2111, 0.5855, 0.7352], ["O", 0.1362, 0.3206, 0.8821], ["Hf", 0.4147, 0.156, 0.7451], ["O", 0.5846, 0.4926, 0.4754], ["O", 0.1901, 0.0938, 0.5545], ["O", 0.9757, 0.5753, 0.7218], ["O", 0.6876, 0.5418, 0.7069], ["O", 0.0917, 0.263, 0.7904], ["O", 0.9533, 0.0389, 0.5524], ["O", 0.0295, 0.557, 0.5716], ["O", 0.7722, 0.915, 0.8573], ["O", 0.225, 0.6924, 0.4907], ["O", 0.6715, 0.0768, 0.546], ["O", 0.8772, 0.4877, 0.6399], ["Hf", 0.6576, 0.0282, 0.822], ["O", 0.0591, 0.6606, 0.6444], ["O", 0.1588, 0.6717, 0.8451], ["O", 0.5742, 0.1072, 0.628], ["O", 0.4566, 0.5239, 0.9275], ["Hf", 0.2624, 0.6357, 0.7955], ["O", 0.7313, 0.5518, 0.8528], ["O", 0.5874, 0.2171, 0.7225], ["O", 0.2244, 0.4612, 0.8039], ["O", 0.3024, 0.4828, 0.6534], ["O", 0.6726, 0.2331, 0.4847], ["Si", 0.7221, 0.8321, 0.6462], ["O", 0.6194, 0.65, 0.9801], ["O", 0.0178, 0.5074, 0.9105], ["O", 0.4723, 0.2975, 0.9556], ["Hf", 0.5556, 0.2554, 0.659], ["O", 0.2527, 0.7515, 0.6762], ["O", 0.5981, 0.1737, 0.8586], ["O", 0.7164, 0.8692, 0.6977], ["O", 0.4496, 0.4893, 0.728], ["O", 0.2478, 0.9086, 0.9668], ["Hf", 0.8183, 0.6604, 0.715], ["O", 0.4807, 0.5838, 0.5522], ["O", 0.7723, 0.9619, 0.9526], ["O", 0.4645, 0.1922, 0.5286], ["Si", 0.0091, 0.5357, 0.621], ["Hf", 0.1635, 0.5629, 0.5279], ["Hf", 0.2314, 0.2966, 0.8296], ["O", 0.7199, 0.5427, 0.5764], ["Hf", 0.2947, 0.2341, 0.5396], ["O", 0.7408, 0.6784, 0.772], ["O", 0.8803, 0.8728, 0.4611], ["O", 0.3402, 0.8296, 0.8943], ["Hf", 0.8735, 0.9694, 0.728], ["O", 0.5465, 0.3928, 0.6187], ["O", 0.4397, 0.6298, 0.8074], ["Si", 0.0888, 0.9954, 0.5412], ["O", 0.0744, 0.4083, 0.6372], ["O", 0.1887, 0.3303, 0.7213], ["O", 0.277, 0.4287, 0.5407], ["O", 0.9811, 0.4945, 0.8049], ["O", 0.6704, 0.4089, 0.7802], ["O", 0.0263, 0.012, 0.7592], ["O", 0.7478, 0.9566, 0.7693], ["O", 0.4721, 0.8336, 0.9628], ["Hf", 0.0978, 0.709, 0.7081], ["Hf", 0.1875, 0.9753, 0.7997], ["O", 0.7491, 0.4818, 0.9493], ["O", 0.3773, 0.8739, 0.4582], ["Hf", 0.9133, 0.5085, 0.8605], ["Hf", 0.4698, 0.965, 0.6391], ["Hf", 0.7493, 0.2797, 0.7401], ["O", 0.4627, 0.9716, 0.7011], ["O", 0.7654, 0.6936, 0.6508], ["Hf", 0.6897, 0.3278, 0.8394], ["O", 0.0138, 0.3092, 0.9558], ["Hf", 0.5763, 0.8842, 0.7413], ["Hf", 0.6334, 0.5885, 0.5248], ["O", 0.6264, 0.1367, 0.9855], ["O", 0.5061, 0.6037, 0.642], ["Si", 0.4603, 0.3841, 0.914], ["O", 0.2636, 0.6343, 0.5836], ["O", 0.384, 0.3763, 0.452], ["O", 0.8656, 0.3741, 0.4576], ["O", 0.5216, 0.0355, 0.7756], ["Hf", 0.6794, 0.5185, 0.636], ["O", 0.9222, 0.7118, 0.8415], ["O", 0.847, 0.3435, 0.8622], ["O", 0.5049, 0.9707, 0.8554], ["Hf", 0.0758, 0.1791, 0.7332], ["Hf", 0.0781, 0.443, 0.7571], ["Si", 0.365, 0.9038, 0.9367], ["O", 0.576, 0.7146, 0.8742], ["Hf", 0.4221, 0.1218, 0.8733], ["Hf", 0.8088, 0.0631, 0.5839], ["O", 0.1107, 0.8688, 0.5671], ["Hf", 0.632, 0.5744, 0.9125], ["O", 0.9425, 0.8094, 0.7079], ["O", 0.2403, 0.0857, 0.7488], ["O", 0.5052, 0.7206, 0.7278], ["Si", 0.0985, 0.3932, 0.924], ["O", 0.3089, 0.8402, 0.8], ["O", 0.594, 0.8301, 0.8042], ["O", 0.22, 0.4327, 0.9508], ["Hf", 0.3887, 0.4865, 0.5935], ["O", 0.7294, 0.3311, 0.6728], ["O", 0.3193, 0.2967, 0.602], ["O", 0.9405, 0.3342, 0.7278], ["O", 0.5901, 0.3971, 0.8883], ["O", 0.2613, 0.0943, 0.8409], ["O", 0.5894, 0.8429, 0.6268], ["Hf", 0.8593, 0.8618, 0.914], ["O", 0.3869, 0.2515, 0.7955], ["Si", 0.0547, 0.7593, 0.8264]]}, "structure_after_r2scan": {"lattice_angstrom": [[11.106, 0.0, 0.0], [0.0, 11.106, 0.0], [0.0, 0.0, 31.644]], "sites_fractional": [["Si", 0.9937, 0.9588, 0.4457], ["Ge", 0.2689, 0.2761, 0.4324], ["Si", 0.9776, 0.4632, 0.4402], ["Ge", 0.2731, 0.761, 0.44], ["Si", 0.4785, 0.9701, 0.4377], ["Ge", 0.7596, 0.2671, 0.436], ["Si", 0.4967, 0.4625, 0.4345], ["Ge", 0.7635, 0.7724, 0.4414], ["Si", 0.117, 0.3755, 0.3925], ["Ge", 0.3795, 0.1196, 0.3955], ["Si", 0.1235, 0.8649, 0.3966], ["Ge", 0.391, 0.6208, 0.3974], ["Si", 0.6252, 0.366, 0.3882], ["Ge", 0.8904, 0.1158, 0.4024], ["Si", 0.6219, 0.8732, 0.3949], ["Ge", 0.8799, 0.6216, 0.4002], ["Si", 0.0005, 0.2437, 0.3516], ["Ge", 0.2434, 0.9982, 0.3521], ["Si", 0.0009, 0.7446, 0.3522], ["Ge", 0.2485, 0.5052, 0.352], ["Si", 0.4994, 0.242, 0.349], ["Ge", 0.7507, 0.0038, 0.3535], ["Si", 0.5047, 0.7478, 0.3508], ["Ge", 0.7499, 0.5049, 0.3511], ["Si", 0.1223, 0.125, 0.3071], ["Ge", 0.3778, 0.375, 0.3071], ["Si", 0.1223, 0.625, 0.3071], ["Ge", 0.3778, 0.875, 0.3071], ["Si", 0.6223, 0.125, 0.3071], ["Ge", 0.8778, 0.375, 0.3071], ["Si", 0.6223, 0.625, 0.3071], ["Ge", 0.8778, 0.875, 0.3071], ["Si", 0.0027, 0.0, 0.2632], ["Ge", 0.2472, 0.25, 0.2632], ["Si", 0.0027, 0.5, 0.2632], ["Ge", 0.2472, 0.75, 0.2632], ["Si", 0.5027, 0.0, 0.2632], ["Ge", 0.7472, 0.25, 0.2632], ["Si", 0.5027, 0.5, 0.2632], ["Ge", 0.7472, 0.75, 0.2632], ["Si", 0.1223, 0.375, 0.2194], ["Ge", 0.3778, 0.125, 0.2194], ["Si", 0.1223, 0.875, 0.2194], ["Ge", 0.3778, 0.625, 0.2194], ["Si", 0.6223, 0.375, 0.2194], ["Ge", 0.8778, 0.125, 0.2194], ["Si", 0.6223, 0.875, 0.2194], ["Ge", 0.8778, 0.625, 0.2194], ["Si", 0.0027, 0.25, 0.1755], ["Ge", 0.2472, 0.0, 0.1755], ["Si", 0.0027, 0.75, 0.1755], ["Ge", 0.2472, 0.5, 0.1755], ["Si", 0.5027, 0.25, 0.1755], ["Ge", 0.7472, 0.0, 0.1755], ["Si", 0.5027, 0.75, 0.1755], ["Ge", 0.7472, 0.5, 0.1755], ["Si", 0.1223, 0.125, 0.1316], ["Ge", 0.3778, 0.375, 0.1316], ["Si", 0.1223, 0.625, 0.1316], ["Ge", 0.3778, 0.875, 0.1316], ["Si", 0.6223, 0.125, 0.1316], ["Ge", 0.8778, 0.375, 0.1316], ["Si", 0.6223, 0.625, 0.1316], ["Ge", 0.8778, 0.875, 0.1316], ["Si", 0.9933, 0.007, 0.0884], ["Ge", 0.2507, 0.2505, 0.0875], ["Si", 0.9968, 0.5039, 0.0872], ["Ge", 0.2484, 0.7481, 0.0871], ["Si", 0.4984, 0.0047, 0.0877], ["Ge", 0.747, 0.2546, 0.0858], ["Si", 0.4973, 0.5039, 0.0864], ["Ge", 0.7499, 0.7509, 0.0873], ["Si", 0.1203, 0.3766, 0.0465], ["Ge", 0.3825, 0.1315, 0.0403], ["Si", 0.1104, 0.8744, 0.0491], ["Ge", 0.3787, 0.6285, 0.0386], ["Si", 0.6167, 0.3808, 0.0421], ["Ge", 0.8826, 0.1369, 0.0394], ["Si", 0.6219, 0.8795, 0.0463], ["Ge", 0.8832, 0.6361, 0.0397], ["Si", 0.039, 0.2376, 0.9982], ["Ge", 0.2221, 0.0117, 0.0089], ["Si", 0.0293, 0.7459, 0.997], ["Ge", 0.2197, 0.5161, 0.9998], ["Si", 0.5258, 0.2382, 0.996], ["Ge", 0.7275, 0.0229, 0.0024], ["Si", 0.522, 0.7493, 0.0004], ["Ge", 0.7292, 0.5265, 1.0], ["O", 0.3833, 0.2349, 0.6808], ["O", 0.3261, 0.9135, 0.6103], ["O", 0.1272, 0.6431, 0.9865], ["O", 0.4039, 0.0451, 0.9288], ["Hf", 0.9183, 0.3162, 0.6566], ["Hf", 0.7286, 0.7464, 0.836], ["Hf", 0.4422, 0.812, 0.8429], ["Hf", 0.2288, 0.3255, 0.6563], ["O", 0.0782, 0.2072, 0.6671], ["O", 0.0763, 0.9864, 0.4873], ["O", 0.2145, 0.238, 0.4824], ["Hf", 0.5713, 0.5742, 0.7587], ["O", 0.7395, 0.1989, 0.794], ["O", 0.6993, 0.7319, 0.4908], ["O", 0.7726, 0.722, 0.9067], ["O", 0.0539, 0.505, 0.4809], ["Hf", 0.3868, 0.625, 0.6853], ["Hf", 0.2015, 0.7883, 0.6074], ["O", 0.552, 0.0294, 0.4766], ["O", 0.0931, 0.7639, 0.7737], ["O", 0.98, 0.812, 0.9548], ["O", 0.8594, 0.1476, 0.7059], ["O", 0.8124, 0.9416, 0.6254], ["O", 0.8542, 0.2246, 0.6102], ["O", 0.0676, 0.9099, 0.838], ["Si", 0.5876, 0.1411, 0.5074], ["O", 0.1283, 0.127, 0.9862], ["O", 0.3729, 0.3161, 0.8798], ["O", 0.2102, 0.5972, 0.7335], ["O", 0.1335, 0.3303, 0.8803], ["Hf", 0.4152, 0.1676, 0.7433], ["O", 0.585, 0.4953, 0.4734], ["O", 0.1865, 0.1023, 0.5524], ["O", 0.9728, 0.5868, 0.7196], ["O", 0.6864, 0.5571, 0.7047], ["O", 0.0932, 0.2733, 0.7885], ["O", 0.9503, 0.0485, 0.5518], ["O", 0.027, 0.5677, 0.5691], ["O", 0.7693, 0.9234, 0.856], ["O", 0.2236, 0.6992, 0.4885], ["O", 0.6709, 0.0865, 0.5447], ["O", 0.8751, 0.4984, 0.6372], ["Hf", 0.6557, 0.0384, 0.8211], ["O", 0.058, 0.6695, 0.6421], ["O", 0.1583, 0.6831, 0.8439], ["O", 0.573, 0.121, 0.6259], ["O", 0.4552, 0.5288, 0.929], ["Hf", 0.2595, 0.6452, 0.7939], ["O", 0.7315, 0.5594, 0.8514], ["O", 0.5868, 0.2268, 0.7206], ["O", 0.2226, 0.4715, 0.8022], ["O", 0.3001, 0.4948, 0.6512], ["O", 0.6697, 0.2376, 0.4819], ["Si", 0.722, 0.844, 0.6449], ["O", 0.6205, 0.6535, 0.9795], ["O", 0.0137, 0.5114, 0.9105], ["O", 0.4773, 0.2934, 0.951], ["Hf", 0.5541, 0.2678, 0.6575], ["O", 0.2505, 0.7612, 0.6736], ["O", 0.5959, 0.1841, 0.8575], ["O", 0.7166, 0.8726, 0.697], ["O", 0.4512, 0.4991, 0.7243], ["O", 0.2451, 0.9115, 0.9655], ["Hf", 0.8154, 0.6757, 0.7136], ["O", 0.4792, 0.5907, 0.5492], ["O", 0.7677, 0.9637, 0.9521], ["O", 0.4624, 0.1976, 0.526], ["Si", 0.0068, 0.5463, 0.6184], ["Hf", 0.1612, 0.57, 0.5249], ["Hf", 0.2328, 0.3074, 0.8284], ["O", 0.7172, 0.5493, 0.5742], ["Hf", 0.2931, 0.2409, 0.5375], ["O", 0.7383, 0.6898, 0.7706], ["O", 0.8783, 0.8774, 0.4588], ["O", 0.341, 0.8364, 0.8931], ["Hf", 0.873, 0.9818, 0.7267], ["O", 0.5431, 0.4053, 0.6173], ["O", 0.4371, 0.6402, 0.8047], ["Si", 0.0849, 0.0043, 0.5391], ["O", 0.0721, 0.4189, 0.6347], ["O", 0.1864, 0.3437, 0.7193], ["O", 0.2749, 0.4363, 0.5385], ["O", 0.9798, 0.5028, 0.804], ["O", 0.6676, 0.4197, 0.7784], ["O", 0.0249, 0.0246, 0.758], ["O", 0.7456, 0.9689, 0.7674], ["O", 0.4698, 0.8305, 0.9619], ["Hf", 0.0961, 0.7191, 0.706], ["Hf", 0.1891, 0.9889, 0.7993], ["O", 0.7472, 0.4865, 0.9466], ["O", 0.3766, 0.879, 0.4559], ["Hf", 0.9118, 0.5155, 0.86], ["Hf", 0.469, 0.9777, 0.6368], ["Hf", 0.7471, 0.2902, 0.7388], ["O", 0.4653, 0.9806, 0.6985], ["O", 0.7652, 0.7054, 0.6477], ["Hf", 0.6871, 0.3392, 0.8379], ["O", 0.0134, 0.3098, 0.9545], ["Hf", 0.5752, 0.8944, 0.7403], ["Hf", 0.6323, 0.5937, 0.5219], ["O", 0.6259, 0.1381, 0.9842], ["O", 0.5039, 0.6179, 0.6395], ["Si", 0.4584, 0.3917, 0.9129], ["O", 0.2627, 0.6445, 0.5809], ["O", 0.3838, 0.3811, 0.4497], ["O", 0.8656, 0.3782, 0.4553], ["O", 0.5204, 0.0462, 0.7741], ["Hf", 0.6784, 0.53, 0.6337], ["O", 0.9212, 0.7214, 0.8401], ["O", 0.8453, 0.3507, 0.8599], ["O", 0.501, 0.982, 0.8536], ["Hf", 0.0778, 0.1892, 0.7318], ["Hf", 0.0752, 0.4542, 0.7556], ["Si", 0.3643, 0.9049, 0.937], ["O", 0.5725, 0.7198, 0.8718], ["Hf", 0.4232, 0.1301, 0.8759], ["Hf", 0.8066, 0.0762, 0.5832], ["O", 0.1089, 0.8776, 0.5646], ["Hf", 0.6295, 0.5836, 0.9123], ["O", 0.9445, 0.823, 0.7058], ["O", 0.2411, 0.0943, 0.7468], ["O", 0.5022, 0.7317, 0.7262], ["Si", 0.0962, 0.3977, 0.9237], ["O", 0.3073, 0.853, 0.7983], ["O", 0.5926, 0.8415, 0.8032], ["O", 0.2178, 0.4372, 0.95], ["Hf", 0.3855, 0.4971, 0.5906], ["O", 0.7271, 0.3442, 0.6713], ["O", 0.3168, 0.3057, 0.6003], ["O", 0.9379, 0.3447, 0.7262], ["O", 0.5838, 0.4106, 0.8849], ["O", 0.2658, 0.107, 0.84], ["O", 0.59, 0.8576, 0.625], ["Hf", 0.8572, 0.8684, 0.9137], ["O", 0.3854, 0.2677, 0.7917], ["Si", 0.0535, 0.7693, 0.825]]}, "definitions": "The barrier for holes is the channel's valence edge less the insulator's, and that for electrons is the insulator's conduction edge less the channel's. By our own rule, the glass's valence edge passes over one filled level for every 20 anions, which in oxides usually puts it 0.2 to 0.7 eV under the highest, and with nitrogen can put it further. Its conduction edge passes over up to as many empty levels that are spread over fewer than ten atoms.", "run_times": ["r²SCAN and HSE06 on the channel's crystal in our DFT code (8 atoms): 40 s on 16 vCPUs (AMD EPYC).", "melt, quench and vibrations of the glass with PET-MAD, 6 runs (105 atoms): 2,193 to 2,435 s each on 4 vCPUs (AMD EPYC).", "r²SCAN relaxation of the glass in our DFT code, 6 runs (105 atoms): 224 to 977 s each on 16 vCPUs (AMD EPYC, Intel Xeon).", "levels of the glass in our DFT code, once with HSE06 and twice with dielectric-dependent PBE0, 6 runs (105 atoms): 405 to 776 s each on 16 vCPUs (AMD EPYC, Intel Xeon).", "melt and quench of the insulator on the channel with PET-MAD, 10 runs (224 atoms): 517 to 1,326 s each on 16 vCPUs (AMD EPYC, Intel Xeon).", "r²SCAN relaxation of the stack in our DFT code, 10 runs (224 atoms): 191 to 578 s each on 16 vCPUs (AMD EPYC, Intel Xeon)."]}